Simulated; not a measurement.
{"property": "core-level binding energies and their shifts (XPS)", "surface": "bare C54-TiSi₂(001)", "species": "SiH2 (silylene), adsorbed whole. Its Si is bonded to 2 Si and 1 Ti of the surface; 1 of its H is bonded to 1 Ti of the surface.", "structure_from": "r²SCAN+rVV10 in our DFT code relaxed it, after a search with a learned potential. It's the lowest structure found in which the adsorbate stays whole, and its reactions, which may lead lower, weren't searched for. In that functional it lies at -3.81 eV from the clean slab and the free adsorbate.", "series": ["Core levels after adsorption of SiHx on bare C54-TiSi₂(001), changing the number of H", "Core levels after adsorption of SiH2 on bare silicides and aluminides, changing the compound"], "slab": "The slab was cut from the bulk crystal, with 4 atomic layers. The lowest 2 are held at the bulk's places. Here its cell has 32 Ti, 65 Si and 2 H in all, on 1.57 nm², which makes 0.64 of the added species per nm². This four-layer slab takes a slight (2×1) distortion, which is calculated and not a measured one. The clean face is metastable, as a rearranged form of a slab of 96 atoms lies about 1.1 eV lower in r²SCAN+rVV10.", "definition": "A binding energy is the energy that takes one electron out of that atom's core shell, with the other electrons relaxed and the nuclei held, as in the main line of an X-ray photoelectron spectrum (XPS). It counts from the Fermi level. For a shift from a gas, the clean face's work function is added. A shift is this line less the other, so that a positive one is a higher binding energy. Its initial-state part is the change in the depth of the shell's Kohn–Sham level without a hole, and its final-state part is the rest, which is negative where the hole is better screened. Satellites, multiplets and vibrations are left out.", "method": "Plane-wave PAW DFT in VASP 6.6.1, in r²SCAN, RPBE and PBEsol, all on that one structure, with a cutoff of 450 eV, real-space projectors, Gaussian smearing of 0.15 eV, a Γ-centred 3×3 mesh, and the Coulomb kernel cut off across the vacuum. The PAW files are Ti_sv, Si_GW and H. Each energy is the difference of two self-consistent total energies, with and without the hole (ΔSCF). The hole is spherical and has no spin, and the rest of the core is frozen. The runs have no spin. The electron goes to the Fermi level. Our own classical correction, for a charge and its mirror image with the calculated dipole, takes out the repulsion of the hole's periodic images. Charges are Bader's, from critic2, and count the hole's own. They're only a rough guide to a shift, since a hole makes its atom's basin swell, and the border between two atoms of one element moves easily. So a species' gain of Bader electrons overstates what the hole draws from the slab, most of all where its atom is bonded to the surface. A bond here is a distance within about 0.4 Å of the sum of two covalent radii.", "scale": "The calculation gives only differences, so each functional is made to match one measured line of each element, which no shift depends on: Si 2p3/2 at 107.1 eV in SiH4 gas (our estimate from the 107.3 eV that Ozaki et al., 2016 give for Si 2p, which we take for the doublet's centre); Ti 2p3/2 at 453.8 eV from the Fermi level in titanium (as given by the X-Ray Data Booklet).", "known_errors": "Our lab check was on faces of metals, clean and with atoms or small molecules. r²SCAN missed 19 measured shifts of the substrate's own top atoms by 0.07 eV on average, or 20% of their mean size (RPBE by 0.06 eV and PBEsol by 0.06 eV), and by 0.1 at most, and had the right sign in 15 of the 15 of 0.2 eV or more. It missed 34 binding energies by 0.20 eV on average, or 0.05% (RPBE by 0.26 eV and PBEsol by 0.27 eV), and by 0.7 at most. In a change of those from one species or surface to another it missed by 0.29 eV, or 23% of the changes' mean size. That met our own marks. It had no case like this one, with such a species on this sort of substrate, so these values' errors may be larger. The scale of Ti is set in a metallic crystal, and carries over to other materials less well. On such scales r²SCAN's binding energies of gases were off from measurements by -0.1 to +0.1 eV for Sn, -1.2 to -0.3 eV for Ti, -1.1 to -0.3 eV for Cr, +0.3 to +0.4 eV for Fe and +0.2 to +0.9 eV for Co (at most 0.3%), and no other element was tested. A distance between such a line and another element's has that error too, and shifts between like compounds should be surer. On the molecules by which we chose the PAW files, r²SCAN's shifts differed on average from those of all-electron PySCF, whose whole core relaxes, by 0.18 eV for Si (7%; 6 molecules; 0.11 eV in the final-state part alone) and 0.09 eV for Ti (3%; 3 molecules; 0.10 eV in the final-state part alone). In tests on Al, Cu or Ru, a line moved by 0.02 eV on average and 0.07 at most with the holes twice as far apart, at the same coverage (6 holes, in PBEsol); by 0.01 eV on average and 0.02 at most with a finer k-mesh (6 holes, in PBEsol); by 0.04 eV on average and 0.14 at most with a cutoff of 600 eV and exact projectors (6 holes, in r²SCAN). At the top of a tall species the holes' distance moved one by 0.11 eV. No thicker slab of a metal was tested. No shift of a surface species from a free molecule was checked against measurements, and such a one also has the error of the face's vacuum level. The lines are for this coverage, and include the field of the species in the other cells. In three PBEsol tests outside metals, a quarter of the coverage moved a line by 0.14 to 0.37 eV, or 14 to 27% of the species' change to the vacuum level. A line also depends on its structure: bonds 0.02 Å shorter moved one molecule's Hf 4f by 0.22 eV.", "substrate": {"about": "Its own lines are of a hole in a supercell of 108 atoms of the bulk crystal, at the slab's calculated lattice. The scales' crystals have lattices of their own, so even a pure metal's line can differ a little from the one that sets its scale.", "binding_energy_eV": {"Ti 2p3/2": {"r²SCAN": 453.35, "RPBE": 453.39, "PBEsol": 453.36}, "Si 2p3/2": {"r²SCAN": 98.97, "RPBE": 99.08, "PBEsol": 99.16}}, "clean_face's_work_function_eV": {"r²SCAN": 3.76, "RPBE": 3.66, "PBEsol": 3.84}, "work_function_with_the_species_in_r²SCAN_eV": 3.82}, "lines": [{"line": "Si 2p3/2", "atom": "Si1", "which_is": "Si in SiH2, bonded to 2 H, and to 2 Si and Ti of the surface", "atoms_like_it_with_itself": 1, "bond_lengths_ang": {"H": [1.49, 1.65], "surface Si": [2.28, 2.29], "surface Ti": [2.65]}, "height_over_the_clean_face's_outermost_heavy_atom_ang": 1.6, "binding_energy_eV": {"r²SCAN": 99.71, "RPBE": 99.75, "PBEsol": 99.81}, "shifts": [{"from": "the substrate's own line", "eV": {"r²SCAN": 0.73, "RPBE": 0.67, "PBEsol": 0.66}, "initial-state_part_in_r²SCAN_eV": 0.46, "final-state_part_in_r²SCAN_eV": 0.27}, {"from": "free SiH2's Si bonded to 2 H", "eV": {"r²SCAN": -4.82, "RPBE": -4.88, "PBEsol": -4.76}, "initial-state_part_in_r²SCAN_eV": -0.57, "final-state_part_in_r²SCAN_eV": -4.25}], "in_r²SCAN": {"bader_charge_without_and_with_the_hole_e": [0.75, -0.56], "species'_gain_of_bader_electrons_with_the_hole": 1.71, "correction_for_the_hole's_images_already_included_eV": 0.0}}, {"line": "Ti 2p3/2", "atom": "Ti2", "which_is": "surface Ti bonded to H and 8 Si, and to Si of the species", "atoms_like_it_with_itself": 1, "bond_lengths_ang": {"H": [1.93], "Si": "2.55 to 3.06", "species Si": [2.65]}, "height_over_the_clean_face's_outermost_heavy_atom_ang": 0.0, "binding_energy_eV": {"r²SCAN": 453.77, "RPBE": 453.77, "PBEsol": 453.74}, "shifts": [{"from": "the substrate's own line", "eV": {"r²SCAN": 0.41, "RPBE": 0.38, "PBEsol": 0.38}, "initial-state_part_in_r²SCAN_eV": 0.74, "final-state_part_in_r²SCAN_eV": -0.33}], "in_r²SCAN": {"bader_charge_without_and_with_the_hole_e": [1.26, 0.86], "correction_for_the_hole's_images_already_included_eV": 0.0}}, {"line": "Si 2p3/2", "atom": "Si3", "which_is": "surface Si bonded to 2 Si and 4 Ti, and to Si of the species", "atoms_like_it_with_itself": 2, "bond_lengths_ang": {"Si": [2.52, 2.58], "Ti": [2.54, 2.61, 2.92, 2.95], "species Si": [2.29]}, "height_over_the_clean_face's_outermost_heavy_atom_ang": 0.1, "binding_energy_eV": {"r²SCAN": 99.19, "RPBE": 99.27, "PBEsol": 99.37}, "shifts": [{"from": "the substrate's own line", "eV": {"r²SCAN": 0.21, "RPBE": 0.19, "PBEsol": 0.21}, "initial-state_part_in_r²SCAN_eV": 0.26, "final-state_part_in_r²SCAN_eV": -0.05}], "in_r²SCAN": {"bader_charge_without_and_with_the_hole_e": [-0.42, -1.31], "correction_for_the_hole's_images_already_included_eV": 0.0}}], "agreement_of_the_functionals": {"shifts_whose_sign_they_agree_on": 4, "shifts_whose_sign_they_disagree_on": 0, "their_mean_span": "0.06 eV, or 4% of the shifts' mean size"}, "clean_face's_top_atoms'_binding_energies_in_r²SCAN_eV": ["Si bonded to 2 Si and 4 Ti, 0.1 Å deep: 99.04", "Ti bonded to 8 Si, 0.1 Å deep: 453.74", "Ti bonded to 10 Si, 2.2 Å deep: 453.35", "Ti bonded to 10 Si, 2.1 Å deep: 453.68", "Si bonded to 2 Si and 5 Ti, 2.2 Å deep: 99.11"], "structure": {"about": "In Å, with z along the outward normal. The atoms with lines are numbered, and the rest of the species and the slab's nearest atoms follow.", "cell_ang": [[12.547, 0.0, 0.0], [-1.763, 12.492, 0.0], [0.0, 0.0, 20.0]], "atoms": ["Si1 0.00 0.00 0.00", "Ti2 -0.55 -2.07 -1.55", "Si3 -1.60 0.68 -1.49", "H 0.13 0.44 1.42", "H -0.53 -1.53 0.30", "Si 1.73 -0.03 -1.48", "Si -2.32 3.10 -1.60", "Ti -1.73 1.85 -3.74", "Si -0.89 -0.70 -3.68", "Si 0.38 -4.47 -1.63", "Si -3.20 -1.35 -1.61", "Si 0.04 -3.33 -3.75", "Ti -4.18 1.07 -1.64", "Si -2.16 -4.38 -1.65", "Ti 0.57 2.63 -1.65", "Si 2.47 -2.51 -1.61", "Ti -2.66 -2.85 -3.69", "Si -3.53 -0.23 -3.76", "Ti 1.83 -1.27 -3.74", "Si 0.98 1.27 -3.69"]}, "run_times": ["the ground state of a slab in VASP, in PBEsol and then RPBE and then r²SCAN (99 atoms): 2,160 s on 16 vCPUs (Intel Xeon).", "a core hole of a slab in VASP, in PBEsol and then RPBE and then r²SCAN, 3 runs (99 atoms): 2,667 to 3,725 s each on 16 vCPUs (AMD EPYC, Intel Xeon)."]}